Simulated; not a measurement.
{"property": "core-level binding energies and their shifts (XPS)", "surface": "bare C54-TiSi₂(001)", "species": "HCHO (formaldehyde), adsorbed whole. Its O is bonded to 1 Si and 1 Ti of the surface; its C is bonded to 1 Si of the surface.", "structure_from": "r²SCAN+rVV10 in our DFT code relaxed it, after a search with a learned potential. It's the lowest structure found in which the adsorbate stays whole, and its reactions, which may lead lower, weren't searched for. In that functional it lies at -2.58 eV from the clean slab and the free adsorbate.", "series": ["Core levels after adsorption of HCHO on bare silicides and aluminides, changing the compound"], "slab": "The slab was cut from the bulk crystal, with 4 atomic layers. The lowest 2 are held at the bulk's places. Here its cell has 32 Ti, 64 Si, C, O and 2 H in all, on 1.57 nm², which makes 0.64 of the added species per nm². This four-layer slab takes a slight (2×1) distortion, which is calculated and not a measured one. The clean face is metastable, as a rearranged form of a slab of 96 atoms lies about 1.1 eV lower in r²SCAN+rVV10.", "definition": "A binding energy is the energy that takes one electron out of that atom's core shell, with the other electrons relaxed and the nuclei held, as in the main line of an X-ray photoelectron spectrum (XPS). It counts from the Fermi level. For a shift from a gas, the clean face's work function is added. A shift is this line less the other, so that a positive one is a higher binding energy. Its initial-state part is the change in the depth of the shell's Kohn–Sham level without a hole, and its final-state part is the rest, which is negative where the hole is better screened. Satellites, multiplets and vibrations are left out.", "method": "Plane-wave PAW DFT in VASP 6.6.1, in r²SCAN, RPBE and PBEsol, all on that one structure, with a cutoff of 450 eV, real-space projectors, Gaussian smearing of 0.15 eV, a Γ-centred 3×3 mesh, and the Coulomb kernel cut off across the vacuum. The PAW files are Ti_sv, Si_GW, C, O and H. Each energy is the difference of two self-consistent total energies, with and without the hole (ΔSCF). The hole is spherical and has no spin, and the rest of the core is frozen. The runs have no spin. The electron goes to the Fermi level. Our own classical correction, for a charge and its mirror image with the calculated dipole, takes out the repulsion of the hole's periodic images. Charges are Bader's, from critic2, and count the hole's own. They're only a rough guide to a shift, since a hole makes its atom's basin swell, and the border between two atoms of one element moves easily. So a species' gain of Bader electrons overstates what the hole draws from the slab, most of all where its atom is bonded to the surface. A bond here is a distance within about 0.4 Å of the sum of two covalent radii.", "scale": "The calculation gives only differences, so each functional is made to match one measured line of each element, which no shift depends on: O 1s at 539.9 eV in H2O gas (as given by Ozaki et al., 2016); C 1s at 290.84 eV in CH4 gas (as given by Wang and Chong, 2025); Ti 2p3/2 at 453.8 eV from the Fermi level in titanium (as given by the X-Ray Data Booklet); Si 2p3/2 at 107.1 eV in SiH4 gas (our estimate from the 107.3 eV that Ozaki et al., 2016 give for Si 2p, which we take for the doublet's centre).", "known_errors": "Our lab check was on faces of metals, clean and with atoms or small molecules. r²SCAN missed 19 measured shifts of the substrate's own top atoms by 0.07 eV on average, or 20% of their mean size (RPBE by 0.06 eV and PBEsol by 0.06 eV), and by 0.1 at most, and had the right sign in 15 of the 15 of 0.2 eV or more. It missed 34 binding energies by 0.20 eV on average, or 0.05% (RPBE by 0.26 eV and PBEsol by 0.27 eV), and by 0.7 at most. In a change of those from one species or surface to another it missed by 0.29 eV, or 23% of the changes' mean size. That met our own marks. It had no case like this one, with such a species on this sort of substrate, so these values' errors may be larger. The scale of Ti is set in a metallic crystal, and carries over to other materials less well. On such scales r²SCAN's binding energies of gases were off from measurements by -0.1 to +0.1 eV for Sn, -1.2 to -0.3 eV for Ti, -1.1 to -0.3 eV for Cr, +0.3 to +0.4 eV for Fe and +0.2 to +0.9 eV for Co (at most 0.3%), and no other element was tested. A distance between such a line and another element's has that error too, and shifts between like compounds should be surer. On the molecules by which we chose the PAW files, r²SCAN's shifts differed on average from those of all-electron PySCF, whose whole core relaxes, by 0.03 eV for O (2%; 8 molecules; 0.05 eV in the final-state part alone), 0.05 eV for C (1%; 10 molecules; 0.03 eV in the final-state part alone), 0.09 eV for Ti (3%; 3 molecules; 0.10 eV in the final-state part alone) and 0.18 eV for Si (7%; 6 molecules; 0.11 eV in the final-state part alone). In tests on Al, Cu or Ru, a line moved by 0.02 eV on average and 0.07 at most with the holes twice as far apart, at the same coverage (6 holes, in PBEsol); by 0.01 eV on average and 0.02 at most with a finer k-mesh (6 holes, in PBEsol); by 0.04 eV on average and 0.14 at most with a cutoff of 600 eV and exact projectors (6 holes, in r²SCAN). At the top of a tall species the holes' distance moved one by 0.11 eV. No thicker slab of a metal was tested. No shift of a surface species from a free molecule was checked against measurements, and such a one also has the error of the face's vacuum level. The lines are for this coverage, and include the field of the species in the other cells. In three PBEsol tests outside metals, a quarter of the coverage moved a line by 0.14 to 0.37 eV, or 14 to 27% of the species' change to the vacuum level. A line also depends on its structure: bonds 0.02 Å shorter moved one molecule's Hf 4f by 0.22 eV.", "substrate": {"about": "Its own lines are of a hole in a supercell of 108 atoms of the bulk crystal, at the slab's calculated lattice. The scales' crystals have lattices of their own, so even a pure metal's line can differ a little from the one that sets its scale.", "binding_energy_eV": {"Ti 2p3/2": {"r²SCAN": 453.35, "RPBE": 453.39, "PBEsol": 453.36}, "Si 2p3/2": {"r²SCAN": 98.97, "RPBE": 99.08, "PBEsol": 99.16}}, "clean_face's_work_function_eV": {"r²SCAN": 3.76, "RPBE": 3.66, "PBEsol": 3.84}, "work_function_with_the_species_in_r²SCAN_eV": 3.72}, "lines": [{"line": "O 1s", "atom": "O1", "which_is": "O in HCHO, bonded to C, and to Si and Ti of the surface", "atoms_like_it_with_itself": 1, "bond_lengths_ang": {"C": [1.44], "surface Si": [1.8], "surface Ti": [2.24]}, "height_over_the_clean_face's_outermost_heavy_atom_ang": 1.4, "binding_energy_eV": {"r²SCAN": 531.96, "RPBE": 531.9, "PBEsol": 532.08}, "shifts": [{"from": "free HCHO's O bonded to C", "eV": {"r²SCAN": -3.72, "RPBE": -3.89, "PBEsol": -3.69}, "initial-state_part_in_r²SCAN_eV": 0.37, "final-state_part_in_r²SCAN_eV": -4.09}], "in_r²SCAN": {"bader_charge_without_and_with_the_hole_e": [-1.35, -0.83], "species'_gain_of_bader_electrons_with_the_hole": 0.45, "correction_for_the_hole's_images_already_included_eV": 0.0}}, {"line": "C 1s", "atom": "C2", "which_is": "C in HCHO, bonded to 2 H and O, and to Si of the surface", "atoms_like_it_with_itself": 1, "bond_lengths_ang": {"H": [1.09, 1.12], "O": [1.44], "surface Si": [1.96]}, "height_over_the_clean_face's_outermost_heavy_atom_ang": 1.7, "binding_energy_eV": {"r²SCAN": 285.62, "RPBE": 285.57, "PBEsol": 285.65}, "shifts": [{"from": "free HCHO's C bonded to 2 H and O", "eV": {"r²SCAN": -5.26, "RPBE": -5.24, "PBEsol": -5.1}, "initial-state_part_in_r²SCAN_eV": -1.09, "final-state_part_in_r²SCAN_eV": -4.17}], "in_r²SCAN": {"bader_charge_without_and_with_the_hole_e": [-0.17, -0.81], "species'_gain_of_bader_electrons_with_the_hole": 0.48, "correction_for_the_hole's_images_already_included_eV": -0.01}}, {"line": "Ti 2p3/2", "atom": "Ti3", "which_is": "surface Ti bonded to 7 Si, and to O of the species", "atoms_like_it_with_itself": 1, "bond_lengths_ang": {"Si": "2.56 to 2.96", "species O": [2.24]}, "height_over_the_clean_face's_outermost_heavy_atom_ang": 0.0, "binding_energy_eV": {"r²SCAN": 453.93, "RPBE": 453.93, "PBEsol": 453.9}, "shifts": [{"from": "the substrate's own line", "eV": {"r²SCAN": 0.58, "RPBE": 0.54, "PBEsol": 0.54}, "initial-state_part_in_r²SCAN_eV": 0.92, "final-state_part_in_r²SCAN_eV": -0.34}], "in_r²SCAN": {"bader_charge_without_and_with_the_hole_e": [1.3, 0.9], "correction_for_the_hole's_images_already_included_eV": 0.0}}, {"line": "Si 2p3/2", "atom": "Si4", "which_is": "surface Si bonded to 2 Si and 3 Ti, and to O of the species", "atoms_like_it_with_itself": 1, "bond_lengths_ang": {"Si": [2.51, 2.54], "Ti": [2.6, 2.61, 2.95], "species O": [1.8]}, "height_over_the_clean_face's_outermost_heavy_atom_ang": 0.0, "binding_energy_eV": {"r²SCAN": 99.79, "RPBE": 99.83, "PBEsol": 99.91}, "shifts": [{"from": "the substrate's own line", "eV": {"r²SCAN": 0.81, "RPBE": 0.75, "PBEsol": 0.75}, "initial-state_part_in_r²SCAN_eV": 0.76, "final-state_part_in_r²SCAN_eV": 0.05}], "in_r²SCAN": {"bader_charge_without_and_with_the_hole_e": [0.18, -0.37], "correction_for_the_hole's_images_already_included_eV": 0.0}}, {"line": "Si 2p3/2", "atom": "Si5", "which_is": "surface Si bonded to 3 Si and 4 Ti, and to C of the species", "atoms_like_it_with_itself": 1, "bond_lengths_ang": {"Si": [2.54, 2.54, 2.59], "Ti": [2.63, 2.64, 2.72, 2.96], "species C": [1.96]}, "height_over_the_clean_face's_outermost_heavy_atom_ang": 0.0, "binding_energy_eV": {"r²SCAN": 99.29, "RPBE": 99.37, "PBEsol": 99.45}, "shifts": [{"from": "the substrate's own line", "eV": {"r²SCAN": 0.32, "RPBE": 0.29, "PBEsol": 0.29}, "initial-state_part_in_r²SCAN_eV": 0.28, "final-state_part_in_r²SCAN_eV": 0.04}], "in_r²SCAN": {"bader_charge_without_and_with_the_hole_e": [0.13, -0.58], "correction_for_the_hole's_images_already_included_eV": 0.0}}], "agreement_of_the_functionals": {"shifts_whose_sign_they_agree_on": 5, "shifts_whose_sign_they_disagree_on": 0, "their_mean_span": "0.10 eV, or 5% of the shifts' mean size"}, "clean_face's_top_atoms'_binding_energies_in_r²SCAN_eV": ["Si bonded to 2 Si and 4 Ti, 0.1 Å deep: 99.04", "Ti bonded to 8 Si, 0.1 Å deep: 453.74", "Ti bonded to 10 Si, 2.2 Å deep: 453.35", "Ti bonded to 10 Si, 2.1 Å deep: 453.68", "Si bonded to 2 Si and 5 Ti, 2.2 Å deep: 99.11"], "structure": {"about": "In Å, with z along the outward normal. The atoms with lines are numbered, and the rest of the species and the slab's nearest atoms follow.", "cell_ang": [[12.547, 0.0, 0.0], [-1.763, 12.492, 0.0], [0.0, 0.0, 20.0]], "atoms": ["O1 0.00 0.00 0.00", "C2 0.44 1.35 0.27", "Ti3 -1.75 -0.03 -1.40", "Si4 0.88 -0.67 -1.42", "Si5 0.03 2.33 -1.37", "H -0.11 1.74 1.13", "H 1.51 1.31 0.61", "Ti 2.67 1.68 -1.47", "Si 1.31 -1.78 -3.63", "Si -0.41 3.44 -3.62", "Si -2.50 2.47 -1.48", "Si 3.41 -0.79 -1.46", "Si -1.29 -1.30 -3.57", "Si 1.72 4.29 -1.43", "Ti 0.45 0.83 -3.50", "Ti 1.85 -3.09 -1.50", "Si -2.26 1.31 -3.59", "Ti -0.97 4.76 -1.51", "Si -0.83 -2.67 -1.45", "Si -3.63 -1.93 -1.42", "Si -4.45 0.46 -1.43", "Si 2.20 2.96 -3.59", "Ti -4.04 -0.74 -3.64", "Si 3.16 0.33 -3.60"]}, "run_times": ["the ground state of a slab in VASP, in PBEsol and then RPBE and then r²SCAN (100 atoms): 3,207 s on 16 vCPUs (Intel Xeon).", "a core hole of a slab in VASP, in PBEsol and then RPBE and then r²SCAN, 5 runs (100 atoms): 1,638 to 2,979 s each on 16 vCPUs (AMD EPYC, Intel Xeon)."]}